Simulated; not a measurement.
{"formula": "Ba2Mg7F18", "space_group": "P-1", "property": "infrared spectrum", "method": {"name": "r²SCAN, from the harmonic vibrations at Γ and the Born charges", "program": "dft", "known_error": "In our tests of r²SCAN on 200 measured infrared and Raman lines of 41 crystals, half of the frequencies were within 1.6% and nine in ten within 7%, soft ones worst, but no intensity was compared with a measurement."}, "notes": ["By symmetry, the optical modes are 39Ag, seen in Raman spectra alone; and 39Au, seen in infrared spectra alone.", "Only a few kinds of bond are examined in naming a mode's motion, so it may also stretch others.", "The lines are at their harmonic, transverse frequencies. Stability away from Γ wasn't calculated. Intensities are areas, averaged over directions and for a mole of the formula as it's written. A relative one has the largest as 100, and is null where symmetry forbids the line. Only the main shares of the kinetic energy are given.", "The remaining notes are on the crystal's structure and ground state.", "The gap of a halide in r²SCAN is typically 25 to 35% too narrow, by our tests."], "caution": "Some of these results are doubtful; see the notes after them.", "values": {"infrared_active_lines": 39, "strongest_line_cm-1": 431, "its_intensity_km_per_mol": 565, "total_intensity_km_per_mol": 6914, "highest_polar_longitudinal_frequency_cm-1": 618, "lines": [{"frequency_cm-1": 76, "symmetry": "Ag", "relative_intensity": null, "raman_active": true, "kinetic_energy": "Ba 96%"}, {"frequency_cm-1": 83, "symmetry": "Ag", "relative_intensity": null, "raman_active": true, "kinetic_energy": "Ba 90%"}, {"frequency_cm-1": 91, "symmetry": "Au", "relative_intensity": 32, "raman_active": false, "kinetic_energy": "Ba 62%, F 28%"}, {"frequency_cm-1": 101, "symmetry": "Ag", "relative_intensity": null, "raman_active": true, "kinetic_energy": "Ba 91%"}, {"frequency_cm-1": 103, "symmetry": "Au", "relative_intensity": 27, "raman_active": false, "kinetic_energy": "Ba 61%, F 27%"}, {"frequency_cm-1": 110, "symmetry": "Au", "relative_intensity": 37, "raman_active": false, "kinetic_energy": "Ba 61%, F 29%"}, {"frequency_cm-1": 117, "symmetry": "Ag", "relative_intensity": null, "raman_active": true, "kinetic_energy": "F 90%"}, {"frequency_cm-1": 140, "symmetry": "Ag", "relative_intensity": null, "raman_active": true, "kinetic_energy": "F 69%, Mg 27%"}, {"frequency_cm-1": 147, "symmetry": "Ag", "relative_intensity": null, "raman_active": true, "kinetic_energy": "F 79%, Mg 19%"}, {"frequency_cm-1": 152, "symmetry": "Au", "relative_intensity": 3, "raman_active": false, "kinetic_energy": "F 82%, Mg 17%"}, {"frequency_cm-1": 156, "symmetry": "Ag", "relative_intensity": null, "raman_active": true, "kinetic_energy": "F 79%, Mg 19%"}, {"frequency_cm-1": 158, "symmetry": "Au", "relative_intensity": 5, "raman_active": false, "kinetic_energy": "F 85%"}, {"frequency_cm-1": 165, "symmetry": "Au", "relative_intensity": 9, "raman_active": false, "kinetic_energy": "F 87%"}, {"frequency_cm-1": 170, "symmetry": "Ag", "relative_intensity": null, "raman_active": true, "kinetic_energy": "F 85%"}, {"frequency_cm-1": 179, "symmetry": "Au", "relative_intensity": 3, "raman_active": false, "kinetic_energy": "F 87%"}, {"frequency_cm-1": 183, "symmetry": "Au", "relative_intensity": 3, "raman_active": false, "kinetic_energy": "F 72%, Mg 27%"}, {"frequency_cm-1": 184, "symmetry": "Ag", "relative_intensity": null, "raman_active": true, "kinetic_energy": "F 93%"}, {"frequency_cm-1": 184, "symmetry": "Ag", "relative_intensity": null, "raman_active": true, "kinetic_energy": "F 61%, Mg 37%"}, {"frequency_cm-1": 197, "symmetry": "Au", "relative_intensity": 8, "raman_active": false, "kinetic_energy": "F 78%, Mg 21%"}, {"frequency_cm-1": 201, "symmetry": "Ag", "relative_intensity": null, "raman_active": true, "kinetic_energy": "F 78%, Mg 21%"}, {"frequency_cm-1": 204, "symmetry": "Au", "relative_intensity": 7, "raman_active": false, "kinetic_energy": "F 79%, Mg 21%"}, {"frequency_cm-1": 208, "symmetry": "Ag", "relative_intensity": null, "raman_active": true, "kinetic_energy": "F 66%, Mg 32%"}, {"frequency_cm-1": 209, "symmetry": "Au", "relative_intensity": 14, "raman_active": false, "kinetic_energy": "F 79%, Mg 21%"}, {"frequency_cm-1": 219, "symmetry": "Au", "relative_intensity": 13, "raman_active": false, "kinetic_energy": "F 87%"}, {"frequency_cm-1": 219, "symmetry": "Ag", "relative_intensity": null, "raman_active": true, "kinetic_energy": "F 83%, Mg 17%"}, {"frequency_cm-1": 231, "symmetry": "Au", "relative_intensity": 6, "raman_active": false, "kinetic_energy": "F 86%"}, {"frequency_cm-1": 232, "symmetry": "Ag", "relative_intensity": null, "raman_active": true, "kinetic_energy": "F 82%, Mg 18%"}, {"frequency_cm-1": 236, "symmetry": "Ag", "relative_intensity": null, "raman_active": true, "kinetic_energy": "F 79%, Mg 19%"}, {"frequency_cm-1": 243, "symmetry": "Ag", "relative_intensity": null, "raman_active": true, "kinetic_energy": "F 87%"}, {"frequency_cm-1": 245, "symmetry": "Au", "relative_intensity": 41, "raman_active": false, "kinetic_energy": "F 67%, Mg 33%"}, {"frequency_cm-1": 246, "symmetry": "Au", "relative_intensity": 7, "raman_active": false, "kinetic_energy": "F 87%"}, {"frequency_cm-1": 247, "symmetry": "Ag", "relative_intensity": null, "raman_active": true, "kinetic_energy": "F 65%, Mg 35%"}, {"frequency_cm-1": 251, "symmetry": "Au", "relative_intensity": 28, "raman_active": false, "kinetic_energy": "F 82%, Mg 18%"}, {"frequency_cm-1": 260, "symmetry": "Ag", "relative_intensity": null, "raman_active": true, "kinetic_energy": "F 86%"}, {"frequency_cm-1": 265, "symmetry": "Ag", "relative_intensity": null, "raman_active": true, "kinetic_energy": "F 91%"}, {"frequency_cm-1": 266, "symmetry": "Au", "relative_intensity": 6, "raman_active": false, "kinetic_energy": "F 80%, Mg 20%"}, {"frequency_cm-1": 270, "symmetry": "Au", "relative_intensity": 3, "raman_active": false, "kinetic_energy": "Mg 51%, F 49%"}, {"frequency_cm-1": 281, "symmetry": "Ag", "relative_intensity": null, "raman_active": true, "kinetic_energy": "F 97%"}, {"frequency_cm-1": 283, "symmetry": "Au", "relative_intensity": 13, "raman_active": false, "kinetic_energy": "F 84%, Mg 16%"}, {"frequency_cm-1": 287, "symmetry": "Au", "relative_intensity": 14, "raman_active": false, "kinetic_energy": "F 84%, Mg 16%"}, {"frequency_cm-1": 288, "symmetry": "Ag", "relative_intensity": null, "raman_active": true, "kinetic_energy": "F 90%"}, {"frequency_cm-1": 309, "symmetry": "Ag", "relative_intensity": null, "raman_active": true, "kinetic_energy": "F 87%"}, {"frequency_cm-1": 310, "symmetry": "Au", "relative_intensity": 34, "raman_active": false, "kinetic_energy": "F 79%, Mg 21%"}, {"frequency_cm-1": 318, "symmetry": "Au", "relative_intensity": 20, "raman_active": false, "kinetic_energy": "F 73%, Mg 27%"}, {"frequency_cm-1": 323, "symmetry": "Ag", "relative_intensity": null, "raman_active": true, "kinetic_energy": "F 78%, Mg 22%"}, {"frequency_cm-1": 336, "symmetry": "Au", "relative_intensity": 71, "raman_active": false, "kinetic_energy": "F 79%, Mg 20%"}, {"frequency_cm-1": 343, "symmetry": "Ag", "relative_intensity": null, "raman_active": true, "kinetic_energy": "F 92%"}, {"frequency_cm-1": 348, "symmetry": "Ag", "relative_intensity": null, "raman_active": true, "kinetic_energy": "F 90%"}, {"frequency_cm-1": 351, "symmetry": "Au", "relative_intensity": 47, "raman_active": false, "kinetic_energy": "F 80%, Mg 19%"}, {"frequency_cm-1": 356, "symmetry": "Ag", "relative_intensity": null, "raman_active": true, "kinetic_energy": "F 87%"}, {"frequency_cm-1": 363, "symmetry": "Au", "relative_intensity": 40, "raman_active": false, "kinetic_energy": "F 69%, Mg 31%", "motion": "stretches Mg–F"}, {"frequency_cm-1": 365, "symmetry": "Au", "relative_intensity": 38, "raman_active": false, "kinetic_energy": "F 82%, Mg 17%"}, {"frequency_cm-1": 368, "symmetry": "Ag", "relative_intensity": null, "raman_active": true, "kinetic_energy": "F 82%, Mg 18%"}, {"frequency_cm-1": 381, "symmetry": "Ag", "relative_intensity": null, "raman_active": true, "kinetic_energy": "F 73%, Mg 27%"}, {"frequency_cm-1": 399, "symmetry": "Ag", "relative_intensity": null, "raman_active": true, "kinetic_energy": "F 67%, Mg 33%", "motion": "stretches Mg–F"}, {"frequency_cm-1": 403, "symmetry": "Au", "relative_intensity": 94, "raman_active": false, "kinetic_energy": "F 51%, Mg 49%", "motion": "stretches Mg–F"}, {"frequency_cm-1": 407, "symmetry": "Au", "relative_intensity": 6, "raman_active": false, "kinetic_energy": "F 69%, Mg 31%", "motion": "stretches Mg–F"}, {"frequency_cm-1": 413, "symmetry": "Ag", "relative_intensity": null, "raman_active": true, "kinetic_energy": "F 68%, Mg 32%", "motion": "stretches Mg–F"}, {"frequency_cm-1": 424, "symmetry": "Au", "relative_intensity": 30, "raman_active": false, "kinetic_energy": "Mg 67%, F 33%", "motion": "stretches Mg–F"}, {"frequency_cm-1": 427, "symmetry": "Ag", "relative_intensity": null, "raman_active": true, "kinetic_energy": "F 50%, Mg 50%", "motion": "stretches Mg–F"}, {"frequency_cm-1": 431, "symmetry": "Au", "relative_intensity": 100, "raman_active": false, "kinetic_energy": "Mg 60%, F 40%", "motion": "stretches Mg–F"}, {"frequency_cm-1": 433, "symmetry": "Ag", "relative_intensity": null, "raman_active": true, "kinetic_energy": "Mg 50%, F 49%", "motion": "stretches Mg–F"}, {"frequency_cm-1": 449, "symmetry": "Au", "relative_intensity": 36, "raman_active": false, "kinetic_energy": "Mg 62%, F 38%", "motion": "stretches Mg–F"}, {"frequency_cm-1": 453, "symmetry": "Ag", "relative_intensity": null, "raman_active": true, "kinetic_energy": "F 72%, Mg 28%", "motion": "stretches Mg–F"}, {"frequency_cm-1": 454, "symmetry": "Au", "relative_intensity": 83, "raman_active": false, "kinetic_energy": "Mg 64%, F 36%", "motion": "stretches Mg–F"}, {"frequency_cm-1": 459, "symmetry": "Au", "relative_intensity": 83, "raman_active": false, "kinetic_energy": "Mg 52%, F 48%", "motion": "stretches Mg–F"}, {"frequency_cm-1": 464, "symmetry": "Ag", "relative_intensity": null, "raman_active": true, "kinetic_energy": "Mg 67%, F 32%", "motion": "stretches Mg–F"}, {"frequency_cm-1": 476, "symmetry": "Au", "relative_intensity": 66, "raman_active": false, "kinetic_energy": "F 64%, Mg 36%", "motion": "stretches Mg–F"}, {"frequency_cm-1": 479, "symmetry": "Au", "relative_intensity": 46, "raman_active": false, "kinetic_energy": "F 78%, Mg 22%", "motion": "stretches Mg–F"}, {"frequency_cm-1": 479, "symmetry": "Ag", "relative_intensity": null, "raman_active": true, "kinetic_energy": "F 73%, Mg 27%", "motion": "stretches Mg–F"}, {"frequency_cm-1": 487, "symmetry": "Au", "relative_intensity": 9, "raman_active": false, "kinetic_energy": "Mg 74%, F 26%", "motion": "stretches Mg–F"}, {"frequency_cm-1": 492, "symmetry": "Ag", "relative_intensity": null, "raman_active": true, "kinetic_energy": "Mg 63%, F 37%", "motion": "stretches Mg–F"}, {"frequency_cm-1": 507, "symmetry": "Ag", "relative_intensity": null, "raman_active": true, "kinetic_energy": "F 68%, Mg 32%", "motion": "stretches Mg–F"}, {"frequency_cm-1": 509, "symmetry": "Au", "relative_intensity": 46, "raman_active": false, "kinetic_energy": "F 60%, Mg 40%", "motion": "stretches Mg–F"}, {"frequency_cm-1": 520, "symmetry": "Au", "relative_intensity": 34, "raman_active": false, "kinetic_energy": "F 64%, Mg 36%", "motion": "stretches Mg–F"}, {"frequency_cm-1": 529, "symmetry": "Ag", "relative_intensity": null, "raman_active": true, "kinetic_energy": "F 57%, Mg 43%", "motion": "stretches Mg–F"}, {"frequency_cm-1": 555, "symmetry": "Au", "relative_intensity": 64, "raman_active": false, "kinetic_energy": "F 64%, Mg 36%", "motion": "stretches Mg–F"}, {"frequency_cm-1": 558, "symmetry": "Ag", "relative_intensity": null, "raman_active": true, "kinetic_energy": "F 62%, Mg 38%", "motion": "stretches Mg–F"}]}, "structure": {"cell": {"a": 6.917, "b": 7.177, "c": 7.421, "alpha": 94.48, "beta": 92.65, "gamma": 116.19}, "sites": [["Ba", "2i", 0.3138, 0.6893, 0.1326], ["Mg", "1a", 0, 0, 0], ["Mg", "2i", 0.18, 0.3828, 0.695], ["Mg", "2i", 0.1912, 0.8754, 0.6802], ["Mg", "2i", 0.389, 0.2704, 0.3789], ["F", "2i", 0.0789, 0.2781, 0.9233], ["F", "2i", 0.0955, 0.1312, 0.257], ["F", "2i", 0.1045, 0.6065, 0.7783], ["F", "2i", 0.103, 0.7714, 0.4291], ["F", "2i", 0.2796, 0.0097, 0.9405], ["F", "2i", 0.2901, 0.1734, 0.6183], ["F", "2i", 0.3232, 0.5118, 0.4775], ["F", "2i", 0.4777, 0.5595, 0.8184], ["F", "2i", 0.4933, 0.9213, 0.6805]], "relaxed_in": "r²SCAN", "starting_structure": "a calculated one from the Open Quantum Materials Database"}, "ground_state": {"method": "r²SCAN", "program": "dft", "energy_above_hull_meV_per_atom": 0, "magnetic_order": "none"}, "notes_on_the_results": {"notes": ["The second strongest line, at 403 cm⁻¹, is 94% as strong as the strongest, so a small error could make them change places.", "The Born charges, as means over directions and each element's atoms, are 2.61 for Ba, 2.01 for Mg and −1.07 for F."]}, "run_times": {"this_property": ["r²SCAN DFPT Γ-point phonons, permittivity and Born charges with their ground state (27 atoms, 36 k-points, further k-points of its own for the field's response): 95 s on 16 vCPUs (Intel Xeon)."]}}